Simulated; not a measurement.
{"material": "Sc on 4H-SiC(000-1)", "family": "contacts to silicon carbide", "design": {"semiconductor": "4H-SiC", "face": "(000-1)", "contact": "Sc"}, "name": "Sc on 4H-SiC(000-1)", "semiconductor": "4H-SiC", "semiconductor_face": "(000-1)", "contact": "Sc", "contact_structure": "hcp", "contact_space_group": "P6_3/mmc", "spin": "none, so any magnetic order is left out", "terminating_element": null, "segregated_element": null, "method": "Periodic cells of alternating semiconductor and contact, each with two interfaces and its own orientation of the contact, which takes the strain. The learned potential PET-MAD chose each cell's endings and arrangement. Our DFT code then relaxed all but the semiconductor's middle in r²SCAN (PAW, 480 eV). A barrier joins r²SCAN's Fermi level to the bulk's HSE06 band edges through the electrostatic potential in that middle, with spin–orbit coupling in the valence edge. It is the named face's, and the interface energy is the mean of that face's and the opposite one's. The interface energy is against the bulk semiconductor and the strained contact, whose strain energy is the learned potential's, at the chemical potentials given, which are in the middle of any range that is left free, and against the pure element for any added atoms. That with no reservoir has each cell at the potentials that favour it least, of those that the two crystals allow. A relaxation has settled once its forces are under 0.12 eV/Å and the next step promises under 0.03 eV, or once they are under 0.35 eV/Å and two steps have gained under 0.03 eV.", "check_against_measurements": {"summary": "This method failed its comparison with measurements on such contacts. Against 8 published barriers of cleanly laid or reacted contacts on bare 6H-SiC, it was 0.39 eV off (root mean square), and 0.18 eV too high on average. Seven more, on oxygen-covered 3C-SiC, were 0.71 eV too low. Over all 15, the difference between two contacts was 0.51 eV off, which is worse than the 0.41 eV of predicting none, and had the right sign in only 12 of 23 pairs that differ by 0.2 eV or more. Most compounds, and interface energies, are unchecked. The calculated gaps are 0.11 to 0.14 eV under the measured ones in Hara's thesis (Kyoto University). So these values are this method's, and aren't known to be a real contact's.", "properties": {}}, "notes": ["on this polar face the barrier is rough, as the potential's slope in the semiconductor's middle is followed in a straight line to the face", "every interface is clean and at 0 K; the search lets the outer 3 to 4 Å of each crystal mix, which for a reactive metal can take up most or all of the contact, as that may be only 11 Å thick", "the search is short and can miss the lowest arrangement, and the barriers have no image lowering or band bending", "the k-mesh is shifted to leave out the zone's centre, so states at a band's very edge aren't sampled; a negative barrier means that the Fermi level lies in the band, and its size is rough", "VASP supplied the band edges' small steps from the k-mesh to the true extrema, and the spin–orbit shift", "the search could add or remove outer atoms, so the element that meets the contact needn't be the one that usually ends this face"], "caution": "Some of these results are doubtful; see the notes after them.", "electron_barrier_eV": 1.12, "hole_barrier_eV": 2.01, "hse06_band_gap_eV": 3.14, "interface_energy_J_per_m2": -0.98, "interface_energy_with_no_reservoir_J_per_m2": -0.89, "values_are": "means over the cells", "cells_without_a_result": 0, "barrier_standard_error_eV": 0.27, "barrier_standard_error_is": "from the 0.27 eV by which such a contact's cells usually scatter", "chemical_potentials_against_the_elements_eV": {"Si": -0.36, "C": -0.36, "Sc": 0.0}, "cells": [{"contact_face": "(0001)", "contact_strains_percent": [6.7, 6.7], "area_angstrom2": 32.8, "formula": "C35Sc22Si34", "electron_barrier_eV": 1.12, "hole_barrier_eV": 2.01, "interface_energy_J_per_m2": -0.98, "rough_electron_barrier_at_the_opposite_face_eV": 0.78, "depth_of_the_deepest_atom_whose_bonding_differs_from_the_bulks_angstrom": 5.1, "k_mesh": [6, 6, 1], "largest_force_eV_per_angstrom": 0.064, "relaxation_settled": true, "thickest_mixed_layer_angstrom": 3.1, "contact_atoms": 22, "contact_atoms_over_3.6_angstrom_from_the_semiconductors": 8, "structure_from_the_learned_potential": {"lattice_angstrom": [[6.152, 0.0, 0.0], [3.076, 5.327, 0.0], [3.5, 2.584, 38.952]], "species": ["Sc", "Sc", "Sc", "C", "C", "Si", "Sc", "Sc", "Sc", "Sc", "C", "C", "Si", "Si", "C", "C", "Si", "Si", "Si", "Si", "Si", "Si", "C", "C", "C", "C", "Si", "Si", "Si", "Si", "C", "C", "C", "C", "Si", "Si", "Si", "Si", "C", "C", "C", "C", "Si", "Si", "Si", "Si", "C", "C", "C", "C", "Si", "Si", "Si", "Si", "C", "C", "C", "C", "Si", "Si", "Si", "Si", "C", "C", "C", "C", "Si", "Si", "Si", "Si", "C", "C", "C", "C", "Sc", "Sc", "Sc", "C", "Si", "Sc", "Sc", "Sc", "Sc", "Sc", "Sc", "Sc", "Sc", "Sc", "Sc", "Sc", "Sc"], "cartesian_positions_angstrom": [[5.201, 1.978, -13.71], [8.273, 3.552, -13.714], [2.309, 0.111, -13.705], [3.219, 1.854, -12.517], [6.289, 3.692, -12.434], [6.275, 0.098, -12.036], [7.633, 2.474, -11.078], [4.556, 3.088, -11.076], [3.578, 0.12, -11.059], [6.208, 0.105, -9.489], [7.68, 3.962, -8.763], [4.614, 3.934, -8.716], [3.067, 2.708, -8.661], [6.158, 2.844, -8.643], [6.152, 1.25, -7.37], [3.071, 1.316, -7.298], [4.539, 0.083, -7.415], [1.615, 0.067, -7.393], [3.076, 1.745, -5.384], [4.619, 4.461, -5.312], [6.151, 1.715, -5.409], [7.684, 4.462, -5.323], [4.613, 0.912, -4.69], [6.152, 3.514, -4.788], [1.539, 0.914, -4.687], [3.074, 3.536, -4.784], [4.614, 0.888, -2.832], [6.152, 3.552, -2.832], [1.538, 0.888, -2.832], [3.076, 3.552, -2.832], [0.0, 0.0, -2.209], [7.69, 2.664, -2.209], [6.152, 5.327, -2.209], [4.614, 2.664, -2.209], [0.0, 0.0, -0.315], [7.69, 2.664, -0.315], [6.152, 5.327, -0.315], [4.614, 2.664, -0.315], [4.614, 0.888, 0.315], [6.152, 3.552, 0.315], [1.538, 0.888, 0.315], [3.076, 3.552, 0.315], [4.614, 0.888, 2.203], [6.152, 3.552, 2.203], [1.538, 0.888, 2.203], [3.076, 3.552, 2.203], [3.076, 1.776, 2.826], [4.614, 4.44, 2.826], [6.152, 1.776, 2.826], [7.69, 4.44, 2.826], [3.077, 1.775, 4.721], [4.614, 4.439, 4.715], [6.151, 1.775, 4.721], [7.689, 4.44, 4.721], [4.614, 0.887, 5.365], [6.148, 3.552, 5.353], [1.538, 0.883, 5.353], [3.079, 3.553, 5.353], [1.538, 0.88, 7.23], [6.146, 3.551, 7.23], [3.079, 3.552, 7.23], [4.613, 0.886, 7.251], [1.538, 2.661, 7.82], [0.001, -0.002, 7.878], [6.151, 5.322, 7.878], [4.611, 2.662, 7.879], [1.538, 2.661, 9.682], [6.118, 5.31, 9.772], [3.109, 5.303, 9.772], [4.617, 2.699, 9.774], [6.17, 3.53, 10.414], [1.547, 0.911, 10.415], [3.05, 3.544, 10.416], [4.614, 0.886, 10.449], [7.599, 4.401, 12.012], [6.237, 1.711, 12.02], [3.089, 1.877, 12.029], [7.683, 2.673, 13.397], [4.608, 0.899, 14.157], [6.014, 3.267, 14.814], [1.873, 0.97, 14.876], [2.842, 3.851, 14.857], [4.621, 4.424, 17.495], [4.624, 0.908, 17.047], [7.678, 2.682, 17.572], [5.593, 2.626, 19.927], [8.703, 4.508, 19.92], [2.628, 0.876, 19.916], [4.609, 4.451, 22.423], [4.619, 0.912, 22.454], [7.695, 2.671, 22.396]]}, "structure_relaxed_in_r2scan": {"lattice_angstrom": [[6.152, 0.0, 0.0], [3.076, 5.327, 0.0], [3.475, 2.522, 39.035]], "species": ["Sc", "Sc", "Sc", "C", "C", "Si", "Sc", "Sc", "Sc", "Sc", "C", "C", "Si", "Si", "C", "C", "Si", "Si", "Si", "Si", "Si", "Si", "C", "C", "C", "C", "Si", "Si", "Si", "Si", "C", "C", "C", "C", "Si", "Si", "Si", "Si", "C", "C", "C", "C", "Si", "Si", "Si", "Si", "C", "C", "C", "C", "Si", "Si", "Si", "Si", "C", "C", "C", "C", "Si", "Si", "Si", "Si", "C", "C", "C", "C", "Si", "Si", "Si", "Si", "C", "C", "C", "C", "Sc", "Sc", "Sc", "C", "Si", "Sc", "Sc", "Sc", "Sc", "Sc", "Sc", "Sc", "Sc", "Sc", "Sc", "Sc", "Sc"], "cartesian_positions_angstrom": [[5.21, 2.023, -13.783], [8.312, 3.637, -13.791], [2.291, 0.185, -13.779], [3.229, 1.921, -12.556], [6.304, 3.757, -12.472], [6.3, 0.16, -12.055], [7.618, 2.493, -11.16], [4.56, 3.185, -11.154], [3.617, 0.204, -11.146], [6.203, 0.093, -9.498], [7.68, 3.954, -8.782], [4.597, 3.912, -8.735], [3.055, 2.65, -8.714], [6.153, 2.817, -8.707], [6.154, 1.227, -7.361], [3.07, 1.292, -7.297], [4.542, 0.07, -7.437], [1.612, 0.049, -7.411], [3.076, 1.728, -5.388], [4.62, 4.454, -5.312], [6.151, 1.706, -5.411], [7.683, 4.456, -5.325], [4.614, 0.899, -4.68], [6.153, 3.508, -4.781], [1.538, 0.901, -4.677], [3.075, 3.525, -4.784], [4.614, 0.888, -2.832], [6.152, 3.552, -2.832], [1.538, 0.888, -2.832], [3.076, 3.552, -2.832], [0.0, 0.0, -2.209], [7.69, 2.664, -2.209], [6.152, 5.327, -2.209], [4.614, 2.664, -2.209], [0.0, 0.0, -0.315], [7.69, 2.664, -0.315], [6.152, 5.327, -0.315], [4.614, 2.664, -0.315], [4.614, 0.888, 0.315], [6.152, 3.552, 0.315], [1.538, 0.888, 0.315], [3.076, 3.552, 0.315], [4.614, 0.888, 2.203], [6.152, 3.552, 2.203], [1.538, 0.888, 2.203], [3.076, 3.552, 2.203], [3.076, 1.776, 2.826], [4.614, 4.44, 2.826], [6.152, 1.776, 2.826], [7.69, 4.44, 2.826], [3.077, 1.776, 4.724], [4.614, 4.44, 4.716], [6.151, 1.776, 4.724], [7.689, 4.441, 4.724], [4.614, 0.889, 5.363], [6.148, 3.554, 5.35], [1.538, 0.885, 5.35], [3.079, 3.554, 5.35], [1.538, 0.884, 7.237], [6.147, 3.555, 7.237], [3.08, 3.556, 7.237], [4.614, 0.889, 7.26], [1.538, 2.665, 7.821], [0.002, 0.001, 7.875], [6.15, 5.327, 7.876], [4.613, 2.668, 7.875], [1.538, 2.666, 9.697], [6.116, 5.31, 9.778], [3.111, 5.31, 9.776], [4.614, 2.707, 9.776], [6.176, 3.537, 10.416], [1.54, 0.92, 10.416], [3.049, 3.542, 10.414], [4.615, 0.891, 10.436], [7.672, 4.409, 12.039], [6.192, 1.781, 12.034], [3.056, 1.813, 12.037], [7.69, 2.665, 13.366], [4.613, 0.89, 14.219], [6.149, 3.458, 14.853], [1.626, 0.932, 14.851], [2.998, 3.608, 14.856], [4.612, 4.452, 17.572], [4.613, 0.896, 17.01], [7.69, 2.669, 17.592], [5.568, 2.598, 19.918], [8.675, 4.546, 19.914], [2.668, 0.897, 19.92], [4.602, 4.443, 22.388], [4.618, 0.914, 22.454], [7.701, 2.678, 22.366]]}}], "notes_on_the_results": {"notes": ["in its cell the two crystals have mixed, so the interface isn't abrupt: the barrier there is that of the mixed layer found, and not of the contact's own crystal and face, and the interface energy includes the heat of that reaction, as far as this thin cell and short search let it go", "the search could add or remove atoms at the chemical potentials given, as if from a reservoir, and the interface energy includes what that gained; had the two crystals been their only source, with pure elements left over, the same cells would give −0.89 J/m², or less if those elements reacted in turn"]}, "run_times": ["structure search with the learned potential PET-MAD, 2 runs (91 to 203 atoms): 502 to 933 s each on 16 vCPUs (AMD EPYC).", "r²SCAN relaxation in our DFT code (91 atoms): 211 s on 16 vCPUs (Intel Xeon).", "r²SCAN single point in our DFT code (91 atoms): 474 s on 16 vCPUs (Intel Xeon)."]}